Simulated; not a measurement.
{"formula": "SrMgSi", "space_group": "Pnma", "property": "Seebeck coefficient against doping and temperature", "of": {"carriers": "electrons"}, "method": {"name": "Boltzmann equation at a constant relaxation time, on HSE06's bands with spin–orbit coupling, as our own script fitted them to its levels and r²SCAN's", "program": "The DFT code and BoltzTraP2 26.3.1", "known_error": "In our tests on 16 doped crystals with gaps under 1 eV in r²SCAN, it missed 66 measured coefficients by 20 μV/K in the median, and nine in ten by under 70. Our checks add no k-points between the lines that a note describes, so a value can occasionally be off by several times what they show, above all where many bands cross near an edge, as in a supercell."}, "notes": ["The undoped values hang on the gap, and the coefficient above all on the assumption that electrons and holes have the same relaxation time. At 300 K they hold only for a perfect crystal, since a real one's defects can outnumber so few carriers.", "Each mass is that of one parabolic band with as many electrons and the same conductivity or Seebeck coefficient. Those are of the electrons alone, and count the undoped crystal's own among them.", "The values without an axis are for grains of all orientations side by side.", "While one sign of carrier conducts, the coefficient depends on how the relaxation time changes with energy, and not on its length. The second set of values has scattering in proportion to the density of states, which in doped crystals missed measurements by more, nearly always falling short, and sometimes had the wrong sign.", "Doping only moves the Fermi level in the static crystal's bands, which is crude at 10²¹ per cm³. Phonon drag and polarons are left out, and whether the crystal can be so doped or so heated isn't calculated.", "The remaining notes are on the crystal's structure and ground state.", "A real form can lie above another if it is made at high pressure or temperature. DFT can also misrank two forms, as r²SCAN puts rutile above anatase, and hcp Co above bcc."], "caution": "Some of these results are doubtful; see the notes after them.", "values": {"net_doping_per_cm3": [1e+18, 1e+19, 1e+20, 1e+21], "seebeck_coefficient_microvolt_per_K": {"300 K": [-402, -208, -74, -48], "600 K": [-246, -308, -162, -89], "900 K": [-90, -218, -234, -122]}, "seebeck_coefficient_with_scattering_by_density_of_states_microvolt_per_K": {"300 K": [-373, -180, -10, -10], "600 K": [-286, -239, -57, 5], "900 K": [-150, -195, -109, -4]}, "seebeck_coefficient_by_axis_microvolt_per_K": {"a": {"300 K": [-413, -217, -81, -70], "600 K": [-10, -315, -195, -117], "900 K": [59, -114, -272, -146]}, "b": {"300 K": [-400, -207, -69, -42], "600 K": [-353, -304, -150, -77], "900 K": [-210, -279, -219, -107]}, "c": {"300 K": [-404, -211, -96, -47], "600 K": [-57, -323, -197, -101], "900 K": [78, -104, -267, -143]}}, "conductivity_over_relaxation_time_1e18_per_ohm_m_s": {"300 K": [0.097, 0.98, 9.6, 47], "600 K": [0.2, 0.91, 7.9, 45], "900 K": [1.0, 1.3, 6.4, 43]}, "conductivity_over_relaxation_time_by_axis_1e18_per_ohm_m_s": {"a": {"300 K": [0.03, 0.31, 3.3, 25], "600 K": [0.1, 0.32, 3.0, 26], "900 K": [0.63, 0.65, 2.8, 25]}, "b": {"300 K": [0.23, 2.3, 22, 88], "600 K": [0.4, 2.0, 17, 84], "900 K": [1.8, 2.5, 13, 78]}, "c": {"300 K": [0.034, 0.34, 3.7, 27], "600 K": [0.1, 0.36, 3.4, 27], "900 K": [0.69, 0.72, 3.2, 26]}}, "undoped_seebeck_coefficient_microvolt_per_K": {"300 K": -136, "600 K": -108, "900 K": -71}, "undoped_seebeck_coefficient_with_scattering_by_density_of_states_microvolt_per_K": {"300 K": -247, "600 K": -220, "900 K": -140}, "undoped_seebeck_coefficient_by_axis_microvolt_per_K": {"a": {"300 K": 417, "600 K": 162, "900 K": 79}, "b": {"300 K": -500, "600 K": -286, "900 K": -197}, "c": {"300 K": 207, "600 K": 130, "900 K": 99}}, "undoped_conductivity_over_relaxation_time_1e18_per_ohm_m_s": {"300 K": 0.0019, "600 K": 0.17, "900 K": 1.0}, "undoped_conductivity_over_relaxation_time_by_axis_1e18_per_ohm_m_s": {"a": {"300 K": 0.0015, "600 K": 0.11, "900 K": 0.64}, "b": {"300 K": 0.0033, "600 K": 0.3, "900 K": 1.7}, "c": {"300 K": 0.001, "600 K": 0.1, "900 K": 0.7}}, "undoped_carriers_of_each_sign_per_cm3": {"300 K": 1.2e+16, "600 K": 1.2e+18, "900 K": 8.6e+18}, "fermi_level_above_the_conduction_band_bottom_eV": {"300 K": [-0.06, 0.01, 0.15, 0.34], "600 K": [-0.14, -0.05, 0.11, 0.32], "900 K": [-0.16, -0.12, 0.05, 0.3]}, "conductivity_mass_in_electron_masses": {"300 K": [0.29, 0.29, 0.29, 0.6], "600 K": [0.31, 0.32, 0.36, 0.62], "900 K": [0.4, 0.4, 0.44, 0.66]}, "seebeck_mass_in_electron_masses": {"300 K": [0.49, 0.48, 0.55, 1.6], "600 K": [0.57, 0.58, 0.74, 1.6], "900 K": [0.82, 0.83, 0.96, 1.5]}, "highest_power_factor_over_relaxation_time_1e10_W_per_m_K2_s": {"300 K": 11, "600 K": 36, "900 K": 64}, "doping_at_that_power_factor_per_cm3": {"300 K": 6e+20, "600 K": 9e+20, "900 K": 1e+21}, "seebeck_coefficient_at_that_power_factor_microvolt_per_K": {"300 K": -58, "600 K": -92, "900 K": -122}, "with_a_coefficient_of_at_least_100_microvolt_per_K": {"highest_power_factor_over_relaxation_time_1e10_W_per_m_K2_s": {"300 K": 4.8, "600 K": 36}, "doping_at_that_power_factor_per_cm3": {"300 K": 3e+19, "600 K": 7e+20}, "seebeck_coefficient_at_that_power_factor_microvolt_per_K": {"300 K": -134, "600 K": -101}}, "gap_of_these_bands_eV": 0.35}, "structure": {"cell": {"a": 7.82, "b": 4.597, "c": 8.476}, "sites": [["Sr", "4c", 0.0139, 0.25, 0.1843], ["Mg", "4c", 0.1427, 0.25, 0.5646], ["Si", "4c", 0.2824, 0.25, 0.8923]], "relaxed_in": "r²SCAN", "starting_structure": "a calculated one from the Materials Project"}, "ground_state": {"method": "r²SCAN", "program": "dft", "energy_above_hull_meV_per_atom": 12, "magnetic_order": "none"}, "notes_on_the_results": {"notes": ["The bands are r²SCAN's, corrected by a fit to HSE06's own levels at 38 k-points. Near the edges the fit misses a point that is left out of it by about 8 meV, on average.", "The bands have a gap of 0.35 eV, against a gap of 0.24 eV in r²SCAN with spin–orbit coupling. HSE06 was made self-consistent on a thin k-mesh, which can widen a narrow gap by about 0.05 eV.", "Within 0.3 eV of their bottom, the conduction bands have minima at Γ (one valley), at the zone-boundary point k = (0, 0.5, 0.5) (one valley, shared by 2 bands, 0.20 eV higher) and at a point near k = (0, 0.42, 0) (2 valleys, 0.23 eV higher). Here k is in the reciprocal axes of the conventional cell. Valleys with a barrier of under 15 meV between them count as one. Where two bands cross, the interpolation can make the crossing look like a valley.", "The sums count the calculated bands' states within 1.2 eV of the band edges, with BoltzTraP2's limit on the Fermi function's argument (fd._FD_XMAX) set to 60. For the second set, our script finds the mean squared velocity at each energy in bins of 0.005 meV, on up to eight randomly shifted k-meshes.", "BoltzTraP2 interpolated the bands from 567 k-points that symmetry leaves distinct, and misses further points near the edges by about 1 meV. The crystal's lattice planes lie up to 8.5 Å apart, so each k-point near a band edge was put on a line of 16 across the zone, at right angles to those planes. As a check, the sums were repeated with lines of half as many, and with a Fourier series that is smoother from one line to the next, each time with other random shifts. That changes the given tables of Seebeck coefficients and conductivities by 5% or less, with a coefficient's size taken as at least 86 μV/K and at most 500.", "The undoped crystal's own electrons and holes change the coefficient by 10 μV/K or more up to 10¹⁸ per cm³ at 600 K and up to 10¹⁹ at 900 K, and the second set's often at heavier doping and lower temperature too. Those values hang on the gap, and on giving electrons and holes the same relaxation time.", "The highest power factor is sought among the dopings of 10¹⁷ to 10²¹ per cm³ that give the coefficient the carriers' own sign, and leave the Fermi level within 0.5 eV of the gap. At 900 K it is still rising at one of those limits. At 300 and 600 K its coefficient is under 100 μV/K in size, so the carriers' own conduction of heat would leave a poor thermoelectric.", "The remaining notes are on the crystal's structure and ground state.", "The crystal lies 12 meV per atom above another structure of this formula, one built by analogy with a form of BaMgSi, in space group P4/nmm.", "In r²SCAN, a gap as narrow as this crystal's is often half the real one, or less."]}, "run_times": {"this_property": ["r²SCAN+SOC single point with band energies, 9 runs (12 atoms, 60 k-points): from 12 s (bands at 5 k-points) to 57 s (bands at 126 k-points) on 16 vCPUs, summing to 4.5 min.", "Gaussian-process model of a hybrid's correction to the bands, 3 runs: 1 s each on 4 vCPUs (AMD EPYC), summing to 3 s.", "HSE06+SOC single point with band energies, 2 runs (12 atoms, 18 k-points, light settings): 2.0 min (bands at 12 k-points) and 3.1 min (bands at 18 k-points) on 16 vCPUs (AMD EPYC).", "BoltzTraP2, band interpolation and Boltzmann transport, 3 runs (12 atoms, 10 bands): from 10 s (567 irreducible k-points) to 17 s (390 irreducible k-points) on 4 vCPUs (AMD EPYC), summing to 44 s.", "BoltzTraP2, band interpolation and search for valleys (12 atoms, 10 bands, 196 irreducible k-points): 6 s on 4 vCPUs (AMD EPYC).", "Together these used 2.6 vCPU-hours."]}}